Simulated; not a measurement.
{"formula": "VPd3", "space_group": "Pmmn", "property": "magnetic ground state among collinear orders", "method": {"name": "r²SCAN", "program": "dft", "known_error": "On metals of V to Ni other than oxides and halides in our tests, it told rightly whether a magnet has a net moment or is an antiferromagnet in 82 of 96, made strong magnets' net moments 14% too large on average, and gave moments to 13 of 22 that have no magnetic order. Its competing phases and elements may have used any of our builds. Put on one zero, their energies agreed within 0.13 meV per atom in nine of ten, but about one magnetic run in fifty ended in another state."}, "notes": ["The moments are spins alone, and a site's is that within a sphere whose radius is about 0.4 of its atom's shortest bond.", "Plain r²SCAN's moments in the antiferromagnetic metals that we tested were about right where the measured ones are large, but 1 to 2 μB too high where those are about 2 μB or less. Plain r²SCAN also gives moments, small or large, to many metals that have no magnetic order."], "caution": "Some of these results are doubtful; see the notes after them.", "values": {"magnetic_order": "antiferromagnetic", "kind_of_order_is_decided_in_this_method": true, "net_moment_μB_per_formula_unit": 0.0, "site_moments_μB": {"V": [1.55, -1.55]}, "list_of_orders": [{"order": "the ground state's order (spins opposed in half of the V–V pairs at 3.84 Å, half at 4.78 Å, all at 4.80 Å and none at 5.45 Å)", "energy_meV_per_magnetic_atom": -65}, {"order": "spins opposed in all of the V–V pairs at 3.84 Å, all at 4.78 Å, none at 4.80 Å and none at 5.45 Å", "energy_meV_per_magnetic_atom": -56}, {"order": "spins opposed in all of the V–V pairs at 3.84 Å, none at 4.78 Å, all at 4.80 Å and none at 5.45 Å", "energy_meV_per_magnetic_atom": -52}, {"order": "spins opposed in half of the V–V pairs at 3.84 Å, half at 4.78 Å, none at 4.80 Å and none at 5.45 Å", "energy_meV_per_magnetic_atom": -43}, {"order": "parallel spins (1.2 μB on V)", "energy_meV_per_magnetic_atom": 0}]}, "structure": {"origin_choice": 2, "cell": {"a": 4.427, "b": 5.454, "c": 4.809}, "sites": [["V", "2a", 0.25, 0.25, 0.16], ["Pd", "2b", 0.25, 0.75, 0.1572], ["Pd", "4e", 0.25, 0.0006, 0.6663]], "relaxed_in": "r²SCAN", "starting_structure": "a calculated one from the Alexandria database"}, "ground_state": {"method": "r²SCAN", "program": "dft", "energy_above_hull_meV_per_atom": 0}, "notes_on_the_results": {"notes": ["By their coarse meshes of k-points, the list's energies can be several meV off.", "Spins are opposed in half of the V–V pairs at 3.83 Å and in all at 4.43 Å. The spins form alternating (101) layers, 3.3 Å apart.", "This is the lowest state found from 11 collinear starts. The list's distances and energies, per V, are from rougher runs with fewer k-points, on the structure relaxed from parallel spins. With the two compared states relaxed and with the full k-points, this state lies 67 meV per V below parallel spins. The list leaves out further states, from −31 up.", "By our own fit to the orders' energies, the V–V pairs at 3.84 Å favour opposed spins, yet this order has half of them parallel. So a non-collinear order, which this search leaves out, may be lower.", "In its magnetic order, a distortion shifts atoms by up to 0.01 Å, which is averaged out in the structure that is given."]}}